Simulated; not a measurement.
{"formula": "CsLiSO4", "space_group": "Pnma", "property": "the elastic constants, and the bulk, shear and Young's moduli", "method": {"name": "small strains, starting from the crystal as relaxed in revPBE+D3", "program": "our DFT code", "run_in": "revPBE+D3", "as_run": ["Our DFT code strained the relaxed crystal, in revPBE+D3."], "in_general": "The cell is strained slightly along each independent direction, its atoms are relaxed, and the elastic constants are read from the stresses, in the ground state's own method and magnetic order. The moduli are Hill's means for a dense polycrystal at 0 K. They say how a perfect crystal gives at first, and nothing of when it yields or breaks. Our DFT code, VASP or ABINIT gives the forces and stresses, and our own scripts fit the constants to them. Outside our DFT code they also relax the atoms, and they correct VASP's stress for its cutoff."}, "notes": ["Our DFT code strained the relaxed crystal, in revPBE+D3."], "caution": "Some of these results are doubtful; see the notes after them.", "values": {"bulk_modulus_in_GPa": null, "shear_modulus_in_GPa": null, "Young's_modulus_in_GPa": null}, "structure": {"cell": {"a": 8.794, "b": 5.502, "c": 9.667}, "sites": [["Cs", "4c", 0.0026, 0.25, 0.2137], ["Li", "4c", 0.3232, 0.25, 0.9183], ["S", "4c", 0.2097, 0.25, 0.5803], ["O", "4c", 0.0406, 0.25, 0.5782], ["O", "4c", 0.2654, 0.25, 0.7262], ["O", "8d", 0.2306, 0.5284, 0.0077]], "relaxed_in": "revPBE+D3", "starting_structure": "a measured one from the Crystallography Open Database"}, "notes_on_the_results": {"notes": ["Stiffness: a strain of about 1% moves atoms by up to 0.35 Å, too far for the stresses to be taken as linear in it, so there are no reliable elastic constants. The crystal is very soft along that motion, or unstable. Atoms of the site O2 move furthest, one of them roughly along b, under the strain ε₁ = +1%, ε₄ = +1.5% (x along a and y in the plane of a and b).", "A linear fit to the stresses all the same gives, in GPa, C₁₁ = 28.1, C₁₂ = 14.9, C₁₃ = 18.5, C₂₂ = 59.8, C₂₃ = 28.7, C₃₃ = 62.9, C₄₄ = 7.4, C₅₅ = 11.9, C₆₆ = 10.3 (atoms relaxed under strains of about 1%, x along a and y in the plane of a and b). Hill's mean of those gives a bulk modulus of 27.6 GPa and a shear modulus of 11.2 GPa. These numbers may be far off, and don't count as results."]}, "run_times": {"this_calculation": ["Our DFT code, revPBE+D3 relaxation in a fixed cell for the elastic constants, 6 runs (28 atoms, 54 k-points): from 55 s (10 steps) to 2.1 min (15 steps) on 16 vCPUs, summing to 9.7 min."]}}